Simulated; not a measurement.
{"formula": "GdBN2", "space_group": "R-3c", "property": "refractive index and optical absorption", "method": {"name": "r²SCAN by independent particles, moved to HSE06's gap, without excitons, local fields, phonons or spin–orbit coupling", "program": "dft", "known_error": "We have no test on magnets, and in our tests on 54 other crystals with direct gaps over 1.2 eV, it missed the refractive index measured below the gap by 3% on average."}, "notes": ["The onsets share the error of HSE06's gap. In our tests on 150 semiconductors to which it gave 1 to 4 eV, HSE06 missed the measured gap by 0.3 eV on average, and was up to about 1 eV too narrow in ionic ones.", "The remaining notes are on the crystal's structure and ground state.", "The gap in r²SCAN is typically 20 to 30% too narrow, by our tests.", "r²SCAN can choose the wrong magnetic order, or give one to a crystal that really has none."], "caution": "The crystal's structure or ground state is in some doubt; see the notes after the results.", "values": {"refractive_index_at_long_wavelengths": 2.39, "electronic_permittivity": 5.73, "refractive_index_at_589_nm": 2.49, "refractive_index_at_589_nm_by_polarisation": {"across c": 2.52, "along c": 2.42}, "birefringence_at_long_wavelengths": 0.095, "birefringence_at_589_nm": 0.104, "abbe_number": 20, "onset_of_direct_absorption_at_1_per_μm_eV": 3.64, "onset_above_band_gap_eV": 0.23, "onset_of_direct_absorption_at_10_per_μm_eV": 4.19, "direct_absorption_at_589_nm_per_μm": 0, "efficiency_of_an_ideal_solar_cell_0.5_μm_thick_by_direct_absorption_percent": 0.8}, "structure": {"cell": {"a": 11.897, "c": 6.74}, "sites": [["Gd", "18e", 0.4539, 0, 0.25], ["B", "18e", 0.1212, 0, 0.25], ["N", "18e", 0.2442, 0, 0.25], ["N", "18e", 0.8754, 0, 0.25]], "relaxed_in": "r²SCAN", "starting_structure": "a calculated one from the Materials Project"}, "ground_state": {"method": "r²SCAN", "program": "dft", "energy_above_hull_meV_per_atom": 0, "magnetic_order": "antiferromagnetic", "kind_of_order_is_decided_in_this_method": false}, "notes_on_the_results": {"notes": ["Every transition is moved up by 0.70 eV, which makes the least direct gap 3.41 eV, as in HSE06. That is also its band gap.", "The transition across r²SCAN's least direct gap, at Γ, is forbidden or nearly so: its Kane energy 2|p|²/m is under 0.01 eV. The first transition at that point whose mean Kane energy is 1 eV or more lies 1.09 eV higher.", "The polarisations' onsets lie close together: their spread, from where one reaches 1 per μm to where all do, is 0.04 eV.", "Up to 10 eV, the mean ε₂, smoothed by 0.1 eV, has peaks of 6.1 at 4.9 eV, 6.3 at 6.3 eV and 6.3 at 8.7 eV.", "In a magnet one shift for all transitions is crude, and those within an ion's own shell, which colour many such crystals, are missing. Local fields, which are strong in a molecule or a molecular ion, would lower the index most along its bonds, and can halve the birefringence. r²SCAN misplaces the f levels of Gd, so the transitions from or to them are unreliable.", "The remaining notes are on the crystal's structure and ground state.", "Learned potentials relaxed some other structures of this formula and put them higher, and DFT didn't calculate them, so one may still be lower.", "The magnetic order is undecided, since the lowest states are too close to rank with confidence.", "The gap depends on the order: in r²SCAN and on the same k-points, another state, with a net moment of 2.3 μB per formula unit, has a gap that is 0.11 eV narrower."]}, "run_times": {"this_property": ["HSE06 single point with band energies (24 atoms, 3×3×3 k-mesh, bands at 6 k-points, spin-polarised): 66 s on 16 vCPUs (AMD EPYC).", "r²SCAN single point with independent-particle optics (24 atoms, 6×6×6 k-mesh, 229 bands, k·p interpolation between the k-points, spin-polarised): 10 min on 16 vCPUs (Intel Xeon).", "r²SCAN single point with independent-particle optics (24 atoms, 6×6×6 k-mesh, 1 k-point for the optics, 108 empty bands, spin-polarised): 7.9 min on 16 vCPUs (Intel Xeon).", "Together these used 5.1 vCPU-hours."]}}